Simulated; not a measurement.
{"formula": "NaPbB5O9", "space_group": "P2_1/c", "property": "point defect", "of": {"defect": "Tl on Pb's site"}, "method": {"name": "r²SCAN supercell at one k-point, searched from several starting structures in PBEsol, relaxed in VASP, given its energies by single points in our DFT code, corrected for its size, and set against HSE06's band edges", "program": "VASP 6.6.1 for the supercells' structures, with our DFT code for their energies, our DFT code for the band edges and the permittivity, and pydefect 0.10.1 for the correction", "known_error": "Twenty-four acceptors' levels were 0.26 eV from measured ones on average, and mostly too deep; formation energies were 0.5 eV off for Schottky and Frenkel pairs, nearly all in halides, and a like calculation of neutral oxygen vacancies was 0.8 eV off. All those tests but the oxygen vacancies' had VASP's energies for the supercells, and not our DFT code's. The cells weren't relaxed again in our DFT code, which would usually change the energies only slightly. A capture's relaxation and emission peak are more sensitive to that."}, "notes": ["Charges from +1 to −1 were calculated, in a supercell of 128 atoms whose images lie 9.4 Å apart. There, at one mean-value k-point, away from Γ, VASP relaxed ten defect structures with PBEsol, and then, with r²SCAN, the best at each charge that the defect held. A relaxation stops, often at its first step in the second functional, once it is predicted to gain under 4 meV more in the first or 8 meV in the second, and that gain is counted. One that runs out of steps may have up to 50 meV left. The size correction (after Kumagai and Oba) uses a static permittivity of 6.2 to 10.6 by axis.", "Spin–orbit coupling is left out, and could move a level in the 6p shell of Tl by half an eV or more, though hardly one in its 6s shell.", "The remaining notes are on the crystal's structure and ground state.", "The gap in r²SCAN is typically 20 to 30% too narrow, by our tests.", "With spin–orbit coupling a gap in r²SCAN is usually too narrow, so it needn't be nearer the real one than the gap without."], "caution": "Some of these results are doubtful; see the notes after them.", "structure": {"cell": {"a": 6.525, "b": 13.067, "c": 8.594, "beta": 104.74}, "sites": [["Na", "4e", 0.0351, 0.0886, 0.3704], ["Pb", "4e", 0.4107, 0.7112, 0.4442], ["B", "4e", 0.0449, 0.1516, 0.8535], ["B", "4e", 0.0806, 0.2455, 0.1178], ["B", "4e", 0.2934, 0.5516, 0.7538], ["B", "4e", 0.3349, 0.1129, 0.7257], ["B", "4e", 0.4105, 0.562, 0.1314], ["O", "4e", 0.0044, 0.6733, 0.4933], ["O", "4e", 0.0107, 0.7436, 0.7556], ["O", "4e", 0.0828, 0.5636, 0.7211], ["O", "4e", 0.2463, 0.1934, 0.6024], ["O", "4e", 0.267, 0.1287, 0.8706], ["O", "4e", 0.2722, 0.0139, 0.6492], ["O", "4e", 0.3334, 0.6526, 0.0731], ["O", "4e", 0.3715, 0.0426, 0.3181], ["O", "4e", 0.4309, 0.6264, 0.7312]], "relaxed_in": "r²SCAN", "starting_structure": "a measured one from the Crystallography Open Database"}, "values": {"host_band_gap_eV": 5.95, "stable_charges": [1, 0, -1], "transition_levels": [{"charges": "+1/0", "above_valence_band_eV": 1.73, "below_conduction_band_eV": 4.22}, {"charges": "0/-1", "above_valence_band_eV": 1.96, "below_conduction_band_eV": 3.99}], "formation_energy_with_fermi_level_at_valence_band_top_eV": {"+1": -0.56, "0": 1.17, "-1": 3.12}, "formation_energy_with_fermi_level_in_mid_gap_eV": 0.15, "growth_for_these_energies": {"favours_the_defect": "most", "chemical_potentials_from_elements_at_0_K_eV": {"Tl": -1.0, "Pb": -1.99}, "in_equilibrium_with": ["O₂ gas at 1000 K and 1 bar", "solid Na₂Tl₂B₁₀O₁₇ from the Materials Project"]}, "unpaired_electrons": {"+1": 0, "0": 1, "-1": 0}, "capture_of_a_carrier": {"charge_before": 0, "captures": "electron", "zero_phonon_line_eV": 3.99, "relaxation_energy_eV": null, "mean_phonon_energy_meV": null, "huang_rhys_factor": null, "classical_barrier_to_nonradiative_capture_eV": null, "emission_peak_if_radiative_eV": null, "emission_width_at_300_K_eV": null}}, "ground_state": {"method": "r²SCAN", "program": "our DFT code", "energy_above_hull_meV_per_atom": 0, "magnetic_order": "none"}, "notes_on_the_results": {"notes": ["Aligned by the mean electrostatic potential, HSE06's valence-band top lies 0.61 eV below r²SCAN's, and its conduction-band bottom 0.26 eV above r²SCAN's, whose gap is 5.08 eV with the supercell's settings. These values leave out spin–orbit coupling, which narrows the ground state's gap by 0.43 eV. Unless it is said below, a deep level stays put while those edges move, so its depth changes by that edge's shift.", "The formation energies and levels are from single points in our DFT code with r²SCAN, at the same k-point, on the structures that VASP relaxed: the perfect cell's and the defect's at charges of +1, 0 and −1. The elements' energies are our DFT code's too, as the chemical potentials are. The structures, the spins, the orbitals that decide which states count and the relaxation that follows a capture are VASP's. So are r²SCAN's own gap and band edges above, and the energy by which the perfect crystal traps a carrier, which therefore compares only roughly with the energies here.", "At a charge of −1, it has 7 O at 2.53 to 2.96 Å, where Pb had 7 O at 2.22 to 2.83 Å. At a charge of 0, with one unpaired electron and 43% of the atoms' spin on one Tl, it has 4 O at 2.21 to 2.75 Å, where Pb had 4 O at 2.22 to 2.68 Å. At a charge of +1, it has 5 O at 2.08 to 2.79 Å, where Pb had 4 O at 2.22 to 2.68 Å, and lies 0.4 Å off the site, and one O atom has moved 1.1 Å towards the defect's site.", "At a charge of 0 the defect can capture an electron from the conduction-band bottom, which frees 3.99 eV. The energy that the atoms then give to phonons is too sensitive to the small forces that were left on the initial structure, so it isn't given, and nor is what follows from it. Any error in HSE06's gap passes into these energies. The electron is taken from its band's edge, though by this method it first traps itself in this crystal, by 0.92 eV, which would lower the zero-phonon line by as much.", "O₂ is taken as no richer than at 1000 K and 1 bar, and all else is at 0 K. With the Fermi level less than 0.56 eV above the valence-band top, or less than 2.82 eV below the conduction-band bottom, its energy is below zero, so it would form until it had pushed the Fermi level back.", "The charge 0 is stable by only 0.11 eV, which is within this method's error, so it may not be stable at all. Only the nearest neighbours are listed, so longer bonds may be left out. In such a compound of Pb, HSE06's gap may be too wide as well as too narrow, and the levels' depths err with it. The edges' error also passes into the formation energies of charged states, and of those with a shallow or localised carrier.", "The remaining notes are on the crystal's structure and ground state.", "The ground state's band edges weren't searched for again with spin–orbit coupling, so its gap with that may be too wide."]}, "run_times": {"this_property": ["Our DFT code, r²SCAN single point (64 atoms, 20 k-points): 11 s on 16 vCPUs (AMD EPYC).", "Our DFT code, HSE06 single point with band energies (64 atoms, 8 k-points, bands at 1 k-point): 4.0 min on 32 vCPUs (AMD EPYC).", "Our DFT code, r²SCAN single point with band energies (64 atoms, 45 k-points, bands at 4 k-points): 17 s on 16 vCPUs (AMD EPYC).", "Our DFT code, r²SCAN DFPT Γ-point phonons, permittivity and Born charges with their ground state (64 atoms, 20 k-points, further k-points of its own for the field's response): 5.8 min on 16 vCPUs (AMD EPYC).", "pydefect, finite-size charge corrections, 11 runs: 2 to 4 s each on 4 vCPUs (AMD EPYC), summing to 33 s.", "Our DFT code, r²SCAN single point, 4 runs (128 atoms, 1 k-point): from 29 s (charged cell) to 3.4 min (spin-polarised) on 4 vCPUs (Intel Xeon), summing to 6.7 min.", "Its runs, timed or not, include those on the perfect crystal, and any on an element, but not those behind its hull of competing phases."]}}